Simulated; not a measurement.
{"formula": "Ca2ZrO4", "space_group": "Pbam", "property": "elastic stiffness", "method": {"name": "r²SCAN, from the stresses under strains of about 1% with the atoms relaxed, at 0 K", "program": "dft", "known_error": "In our tests of r²SCAN on semiconductors and insulators without moments, the bulk modulus was typically 6% from the measured one (167 crystals), and the shear modulus 4%, mostly too high (57)."}, "notes": ["The constants are the independent ones, in Voigt's notation, with x along a and y in the plane of a and b.", "The first three moduli are a polycrystal's, as Hill's means of Reuss's and Voigt's bounds, and they give the sound speeds and the Debye temperature. The hydrostatic bulk modulus is a single crystal's, in the limit of zero pressure. The minimum conductivity is Cahill's estimate of what vibrations alone would carry in the same solid fully disordered, at high temperature, and isn't the crystal's.", "An elastically stable crystal can still have unstable vibrations.", "The remaining notes are on the crystal's structure and ground state.", "The gap in r²SCAN is typically 20 to 30% too narrow, by our tests."], "caution": "The crystal's structure or ground state is in some doubt; see the notes after the results.", "values": {"bulk_modulus_GPa": 134, "shear_modulus_GPa": 73.8, "young_modulus_GPa": 187, "poisson_ratio": 0.27, "elastically_stable": true, "elastic_constants_GPa": {"C11": 264, "C12": 86.6, "C13": 63.8, "C22": 179, "C23": 90.0, "C33": 298, "C44": 89.7, "C55": 49.7, "C66": 78.8}, "density_g_per_cm3": 4.22, "hydrostatic_bulk_modulus_GPa": 132, "bulk_modulus_bounds_GPa": [132, 136], "shear_modulus_bounds_GPa": [70.5, 77.0], "universal_anisotropy_index": 0.49, "bulk_over_shear_modulus": 1.81, "young_moduli_along_x_y_z_GPa": [221, 134, 251], "linear_compressibilities_along_x_y_z_per_TPa": [2.16, 3.63, 1.8], "longitudinal_sound_speed_km_per_s": 7.42, "transverse_sound_speed_km_per_s": 4.18, "mean_sound_speed_km_per_s": 4.65, "debye_temperature_K": 586, "minimum_lattice_thermal_conductivity_W_per_m_K": 1.6}, "structure": {"cell": {"a": 5.716, "b": 9.854, "c": 3.289}, "sites": [["Ca", "4g", 0.0667, 0.3197, 0], ["Zr", "2b", 0, 0, 0.5], ["O", "4g", 0.2293, 0.0439, 0], ["O", "4h", 0.1389, 0.8055, 0.5]], "relaxed_in": "r²SCAN", "starting_structure": "a calculated one from the Open Quantum Materials Database"}, "ground_state": {"method": "r²SCAN", "program": "dft", "energy_above_hull_meV_per_atom": 0, "magnetic_order": "none"}, "notes_on_the_results": {"notes": ["The remaining notes are on the crystal's structure and ground state.", "Learned potentials relaxed some other structures of this formula and put them higher, and DFT didn't calculate them, so one may still be lower."]}, "run_times": {"this_property": ["r²SCAN relaxation in a fixed cell for the elastic constants, 7 runs (14 atoms, 135 k-points): from 4 s (1 step) to 41 s (5 steps) on 16 vCPUs, summing to 2.6 min."]}}